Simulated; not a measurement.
{"formula": "BaSe", "space_group": "Fm-3m", "property": "the optical frequencies, with the atoms that move in each", "method": {"name": "lattice dynamics at Γ, starting from the crystal as relaxed in LDA", "program": "our DFT code", "run_in": "LDA", "as_run": ["Our DFT code calculated the vibrations at Γ by perturbation theory in LDA, for the relaxed crystal."], "in_general": "The harmonic frequencies at the zone centre of the primitive cell are calculated in the ground state's own method and magnetic order, for a metal or an insulator. They leave out the longitudinal shift, anharmonicity and the rest of the zone, so they can't show that a crystal is stable. Against 15 or more crystals' measurements, r²SCAN's and HSE06's highest frequency was typically 2 or 3% off, more if soft. Our DFT code gives the force constants, or VASP the forces on displaced atoms, from which our own scripts take them. The scripts impose the crystal's symmetry and the acoustic sum rule, and find the modes."}, "notes": ["Our DFT code calculated the vibrations at Γ by perturbation theory in LDA, for the relaxed crystal."], "values": {"lowest_optical_vibration_at_Γ_in_cm⁻¹": 111, "highest_vibration_at_Γ_without_the_longitudinal_shift_in_cm⁻¹": 111}, "structure": {"cell": {"a": 6.482}, "sites": [["Ba", "4a", 0, 0, 0], ["Se", "4b", 0.5, 0.5, 0.5]], "relaxed_in": "LDA", "starting_structure": "a measured one from the Crystallography Open Database"}, "notes_on_the_results": {"notes": ["Optical vibrations at Γ in cm⁻¹: 111 (×3). Its kinetic energy is 63% Se and 37% Ba. In a polar crystal these are the transverse frequencies.", "Each element's frequency in cm⁻¹, if one of its atoms moved in every primitive cell, all in step, with the other atoms held, as a root mean square over sites and directions: Ba 67 and Se 88. The root mean square of all the frequencies at Γ, with the three acoustic ones as zero, is 79 cm⁻¹."]}, "run_times": {"this_calculation": ["Our DFT code, LDA DFPT Γ-point phonons with their ground state (2 atoms, 6×6×6 k-mesh): 3 s on 4 vCPUs (Intel Xeon)."]}}